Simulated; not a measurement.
{"molecule": "Te(NH2)(NEt2)", "what": "The cross section and rate for the ionisation of amido(diethylamido)tellurium by electrons, with its polarisability, in the gas", "formula": "C4H12N2Te", "ligands": {"NH2": "amido", "NEt2": "diethylamido"}, "about": "Each species is calculated as one molecule in vacuum, in its lowest form found. Molecules are chosen to fill series, and some have never been made.", "series": ["The ions of M(NH2)(NEt2), in the gas", "The ions of Te(NEt2)X, in the gas", "The ions of Te(NH2)X, in the gas"], "method": {"structure": "The lowest form found of the neutral, a singlet, from starts that the learned potential OrbMol-v2 proposed. It was relaxed in ωB97X-D3(BJ), in PySCF.", "cross_section": "The binary-encounter-Bethe (BEB) model of Kim and Rudd (Phys. Rev. A 50, 3954), a formula with no fitted constant, on the binding and kinetic energies of Hartree–Fock orbitals from PySCF 2.15.1. Those are in def2-TZVP. The level with the largest share (90%) of the orbital that ωB97X-D3(BJ)'s ion lacks is moved to ωB97M-V's vertical ionisation energy, as is any that lies above that, and the others keep Hartree–Fock's energies, which are often too deep. The rates depend strongly on those levels, so they're rougher than the peak. It's the total over all the ions that a collision gives, but leaves out excitation followed by autoionisation. Orbitals of like energies are listed together. Atoms beyond Ne have that basis uncontracted, and SBKJC core potentials, after Huo and Kim (Chem. Phys. Lett. 319, 576). Ionisation from those cores is left out.", "on_G₀W₀'s_levels": "The same sum, on ωB97X-D3(BJ)'s orbitals in that basis, with their binding energies from PySCF's G₀W₀ (density-fitted, by analytic continuation), and with no level moved. Each estimates a band of the photoelectron spectrum, without spin–orbit coupling, though beyond about 20 eV a real band often breaks up into satellites. Levels that DFT puts deeper than 40 eV only keep DFT's energies, and are marked so. A level's make-up is Löwdin's, in the free atoms' orbitals.", "dipole_and_polarisability": "ωB97M-V without its VV10 term, in PySCF, with all electrons in x2c-TZVPPall and diffuse functions. The polarisability is the electronic part alone, from the dipole in small static fields."}, "checks_against_measurements": ["On 13 measured peak cross sections of main-group molecules (etchants, CO2 and halides of Si, Ga, Ge and Sn), BEB on Hartree–Fock's levels is off by a mean of 1.54 Å² (20.6%), and it misses the limits that were set beforehand (20% in values, 50% in their differences, and 85% of those with the right sign). Its mean signed error is -9.8%, and its largest is 3.71 Å². Its differences between related molecules are 38% off, and 10 of the 11 that are clearly not zero have the right sign. On those 13, BEB on G₀W₀'s levels is off by 22.7%, and misses the limits too. On 7 more (alcohols, oxides of nitrogen and C2H2), which are too few to judge, the two are off by 12.5% and 20.6%, or 16.1% and 19.5% with a rough value for SiMe4.", "The rates, and the cross sections away from the peak, aren't checked.", "On 240 measured photoelectron bands up to 20 eV, of 50 small closed-shell molecules with no metal (matched in order), G₀W₀ is off by a mean of 0.24 eV (1.6%) and at most 1.0 eV, which passes the limit of 3% that was set beforehand. On 58 measured first bands of closed shells, many with heavy atoms, G₀W₀ is off by a mean of 0.15 eV (1.3%) and at most 0.5 eV, which passes the limit of 3% that was set beforehand. Radicals' aren't checked.", "On 16 measured polarisabilities (of hydrides, halides, three metallocenes and OsO4), ωB97M-V is off by a mean of 0.31 Å³ (3.6%), which passes the limit of 6% that was set beforehand, as do its trends. It had no case like this one, so this counts as unchecked."], "vertical_ionisation_energy_eV": {"ωB97M-V": 7.92, "PBE0-D3(BJ)": 7.76, "r²SCAN-D4": 7.63, "B2GP-PLYP-D3(BJ)": 7.85, "CCSD(T)": 7.92}, "Hartree–Fock_orbitals_[binding_eV,kinetic_eV,electrons]": [[8.0, 14.9, 2, "moved to the ionisation energy"], [9.7, 43.8, 2], [11.1, 37.2, 2], [11.8, 31.4, 2], [13.0, 32.8, 2], [13.7, 31.3, 4], [14.0, 30.2, 2], [14.7, 30.6, 4], [15.6, 30.1, 2], [16.7, 27.2, 2], [17.1, 29.5, 2], [17.5, 26.4, 2], [17.9, 33.5, 2], [20.1, 29.3, 2], [22.6, 27.1, 2], [23.1, 35.4, 2], [26.3, 37.6, 2], [28.0, 36.2, 2], [30.7, 47.3, 2], [32.7, 44.0, 2], [305.7, 435.9, 8], [423.2, 601.9, 4]], "BEB_cross_section_Å²": {"8 eV": 0.0266, "10 eV": 0.781, "12 eV": 1.76, "15 eV": 3.76, "20 eV": 8.01, "30 eV": 14.2, "50 eV": 19.2, "70 eV": 20.1, "100 eV": 19.4, "200 eV": 15.2, "500 eV": 8.8, "1000 eV": 5.31}, "its_peak": {"eV": 71, "Å²": 20.1}, "BEB_rate_coefficient_for_Maxwellian_electrons_m³_per_s": {"kT = 2 eV": {"value": 9.7e-16, "with_the_methods'_highest_and_lowest_ionisation_energies": [9.7e-16, 1.1e-15]}, "kT = 3 eV": {"value": 5.9e-15, "with_the_methods'_highest_and_lowest_ionisation_energies": [5.9e-15, 6.5e-15]}, "kT = 5 eV": {"value": 3.2e-14, "with_the_methods'_highest_and_lowest_ionisation_energies": [3.2e-14, 3.4e-14]}, "kT = 10 eV": {"value": 1.5e-13, "with_the_methods'_highest_and_lowest_ionisation_energies": [1.5e-13, 1.5e-13]}}, "on_G₀W₀'s_levels": {"G₀W₀_levels_[binding_eV,kinetic_eV,electrons,make-up]": [[7.9, 16.4, 2, "91% Te 5p"], [8.5, 44.2, 2, "74% N 2p"], [10.1, 42.6, 2, "71% N 2p"], [11.1, 28.5, 2, "38% N 2p, 34% Te 5p"], [12.2, 33.0, 2, "51% C 2p, 40% H 1s"], [12.8, 31.5, 4, "47% C 2p, 31% H 1s"], [13.1, 31.5, 2, "61% C 2p, 30% H 1s"], [13.8, 31.4, 4, "53% C 2p, 24% H 1s"], [14.5, 30.7, 2, "51% C 2p, 21% H 1s"], [15.4, 27.6, 2, "58% C 2p, 25% H 1s"], [15.8, 30.7, 2, "51% C 2p, 23% N 2p"], [16.1, 27.3, 2, "47% C 2p, 23% H 1s"], [16.5, 33.2, 2, "55% N 2p, 29% H 1s"], [18.1, 32.7, 2, "24% C 2p, 23% H 1s"], [20.3, 26.8, 2, "29% Te 5s, 23% N 2p"], [20.5, 35.2, 2, "33% C 2s, 28% H 1s"], [23.0, 38.1, 2, "42% C 2s, 26% H 1s"], [24.4, 37.1, 2, "58% C 2s, 25% H 1s"], [26.4, 47.5, 2, "59% N 2s, 26% H 1s"], [27.6, 44.1, 2, "42% N 2s, 26% C 2s"], [279.8, 435.5, 8, "99% C 1s", "DFT's"], [392.0, 601.4, 4, "100% N 1s", "DFT's"]], "BEB_cross_section_Å²": {"8 eV": 0.049, "10 eV": 0.983, "12 eV": 2.23, "15 eV": 4.83, "20 eV": 9.84, "30 eV": 16.8, "50 eV": 22.1, "70 eV": 22.8, "100 eV": 21.8, "200 eV": 16.9, "500 eV": 9.73, "1000 eV": 5.85}, "its_peak": {"eV": 68, "Å²": 22.8}, "BEB_rate_coefficient_for_Maxwellian_electrons_m³_per_s": {"kT = 2 eV": 1.2e-15, "kT = 3 eV": 7.4e-15, "kT = 5 eV": 3.9e-14, "kT = 10 eV": 1.8e-13}, "agreement": "Its first level, at 7.85 eV, is 1% below ωB97M-V's vertical ionisation energy without its spin–orbit shift. Its peak is 13% above that on Hartree–Fock's levels, and its rate at kT = 3 eV is 25% above theirs."}, "in_ωB97M-V": {"dipole_moment_D": 1.89, "mean_polarisability_Å³": 16.1}, "atoms_in_ωB97X-D3(BJ)_Å": "Te 0.000 0.000 0.000; N -0.419 1.805 0.766; H 0.323 2.487 0.705; H -0.815 1.791 1.696; C 0.135 -2.079 2.734; C 1.208 -1.018 2.536; N 1.477 -0.730 1.126; C 2.831 -0.253 0.853; C 3.179 1.121 1.429; H 0.010 -2.301 3.806; H 0.411 -3.008 2.212; H -0.838 -1.746 2.340; H 0.939 -0.102 3.101; H 2.154 -1.378 2.977; H 2.969 -0.240 -0.239; H 3.537 -1.006 1.251; H 3.039 1.150 2.521; H 2.547 1.904 0.983; H 4.230 1.375 1.217", "run_times": ["ωB97X-D3(BJ) relaxations of a neutral species, with its vibrations, and its single points in four functionals and with spin–orbit coupling, and its ions at that structure, its Hartree–Fock orbitals and its dipole in small fields, in PySCF (19 atoms): 1,011 s on 8 vCPUs (AMD EPYC).", "ωB97X-D3(BJ) single points of a neutral and its cation, with the neutral's Hartree–Fock orbitals and G0W0 levels, in PySCF (19 atoms): 86 s on 8 vCPUs (Intel Xeon)."]}